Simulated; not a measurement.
{"property": "XPS core-level shifts at a defect", "host": "wurtzite AlN", "formula": "AlN", "space_group": "P6_3mc", "defect": "Ca on a site of Al next to Ge on a site of Al", "symbol": "Ca_Al–Ge_Al(0)", "charge": 0, "series": ["Core-level shifts of Ca in wurtzite AlN", "Core-level shifts of Ge in wurtzite AlN", "Core-level shifts of the host's atoms around a guest on a site of Al next to Ge on a site of Al in wurtzite AlN"], "method": "Every value is calculated by DFT, and not measured, in the plane-wave PAW program VASP 6.6.1. The cell has 160 sites, on a lattice from r²SCAN in our DFT code, with one mean-value k-point, a cutoff of 410 eV, a finer grid for the density than usual and the PAW files Al_GW, Ca_sv, Ge_d_GW and N. The start is the lowest state of this charge in an earlier search of many sites, shapes and spins, in r²SCAN and HSE06. Its relaxation is in the meta-GGA r²SCAN, as a closed shell. That state's bonds, charges and core levels are used to choose at most three atoms, within 5.5 Å of the defect. On that structure, r²SCAN, the screened hybrid HSE06 and the GGA PBEsol give each one's binding energy as the difference of two total energies (ΔSCF), without and with a whole core hole. Its electron leaves the cell, the valence electrons relax, and the atoms and the other core electrons are held. The hole has no spin, and there is no spin–orbit coupling. Such an energy holds a constant of the PAW file, so only its shift is given, from a reference in the same supercell. Our own code aligns each cell with the perfect one by its far atoms' core levels, and takes out the potential of a charged defect's images, as Kumagai and Oba's point charges (Phys. Rev. B 89, 195205) in the crystal's calculated static permittivity. Bader charges are from critic2, with the smooth valence density summed in the whole density's basins, so they can differ from all-electron ones. The warm-ups start from neutral atoms' density, which in a charged cell draws a harmless warning from VASP's mixer (BRMIX).", "definitions": "A positive shift is to a higher binding energy. It's that between two peaks of one sample, with one Fermi level, in the limit of few defects. A defect that moves the Fermi level also moves all the peaks together, which isn't counted. A charged defect's own potential is counted, with no screening by free carriers or by a nearby defect of the other sign. The initial-state part is from the Kohn–Sham core level in the ground state, and the screening part is the rest, which is negative where the electrons screen the hole better than at the reference. The final state is the one that an SCF with a closed shell reached, and there are no satellites, widths or intensities. Few atoms lie beside a dilute defect, so a shift doesn't show that its peak could be seen. A small v is a vacancy.", "lab_check": "This method missed its lab check, whose mark was a mean miss of 25%. On 36 shifts of a host's atom with one or two known bonds changed, r²SCAN's mean miss was 0.63 eV, or 56% of the measured shifts' mean size (59% in HSE06 and 52% in PBEsol). Of the 34 that were measured at 0.3 eV or more, it gave 33 the right sign and 1 almost no shift, but it gave the smaller shift of Si–H in silicon the wrong sign. All are lines of O, C, Si, Ge or As, so no metal's line was checked, and none was measured at a lone defect in a bulk crystal. They are of the same bond at a surface, at an interface or in a film, where its strain, screening and charge differ. Our shift was too large in 13 of the 14 where our defect was charged (mostly O–H), and too small in 15 of the 22 where it was neutral. On 6 shifts between two forms of a guest, mostly in heavily doped or implanted samples, r²SCAN's mean miss was 2.55 eV (89%), with every sign right. Most of that miss is from two shifts in SiO₂ between forms of opposite charge, which it made about 2.5 times too large.", "known_error": "In our tests in r²SCAN, a cell about twice as large moved 35 shifts at 16 charged defects by a mean 0.02 eV (1.5% of their mean size) and at most 0.08, and 12 shifts at 6 neutral ones by a mean 0.04 eV (6%) and at most 0.15, at a deep defect in silicon. A cutoff of 600 eV with harder PAW files for the light elements moved 20 shifts by a mean 0.01 eV (0.7%). Like atoms' core levels in the perfect cells differ by up to 0.04 eV, and mostly by under 0.01, so a shift of under 0.1 eV means little. Searching 61 defects again, with three times the random moves, found a lower state at 7 of their 183 stable charges (4%).", "lines": [{"line": "Ca 2p", "atom": "Ca1", "which": "the defect's own Ca", "neighbours_in_r²SCAN": "4 N at 2.18 to 2.24 Å", "Bader_charge_in_r²SCAN_e": 1.4, "against": "the line of Ca_Al(-1) in the same crystal", "shift_eV": {"r²SCAN": 0.58, "HSE06": 0.58, "PBEsol": 0.56}, "agreement_between_methods": "The three methods agree on the sign. They span 0.02 eV, or 3% of their mean size.", "parts_in_r²SCAN_eV": {"initial_state": 0.57, "screening": 0.01}, "alignment_and_images_included_in_r²SCAN_eV": 0.4, "reference_sites_in_r²SCAN": [{"neighbours": "4 N at 2.19 to 2.25 Å", "Bader_charge_e": 1.4}]}, {"line": "Ge 2p", "atom": "Ge2", "which": "the defect's own Ge", "neighbours_in_r²SCAN": "4 N at 1.81 to 1.89 Å", "Bader_charge_in_r²SCAN_e": 2.03, "against": "the line of Ge_Al(+1) in the same crystal", "shift_eV": {"r²SCAN": -0.63, "HSE06": -0.64, "PBEsol": -0.61}, "agreement_between_methods": "The three methods agree on the sign. They span 0.03 eV, or 5% of their mean size.", "parts_in_r²SCAN_eV": {"initial_state": -0.63, "screening": 0.0}, "alignment_and_images_included_in_r²SCAN_eV": -0.39, "reference_sites_in_r²SCAN": [{"neighbours": "4 N at 1.87 to 1.88 Å", "Bader_charge_e": 2.03}]}, {"line": "N 1s", "atom": "N3", "which": "the N whose bonds the defect changes most, or one of several such, which is on or near a site of its own, 1.8 Å from the nearest part of the defect", "neighbours_in_r²SCAN": "1 Ge at 1.81 Å, 2 Al at 1.85 to 1.87 Å and 1 Ca at 2.22 Å", "Bader_charge_in_r²SCAN_e": -2.05, "against": "the line of N in the perfect crystal", "shift_eV": {"r²SCAN": -0.11, "HSE06": -0.1, "PBEsol": -0.08}, "agreement_between_methods": "The three methods don't settle the sign, as at least one is within 0.1 eV of zero. They span 0.03 eV.", "parts_in_r²SCAN_eV": {"initial_state": 0.03, "screening": -0.14}, "alignment_and_images_included_in_r²SCAN_eV": 0.02, "reference_sites_in_r²SCAN": [{"neighbours": "4 Al at 1.89 to 1.90 Å", "Bader_charge_e": -2.41}]}], "structure_in_r²SCAN": {"shape": "One Ca lies on a 4-fold site of Al, with 4 N at 2.18 to 2.24 Å. One Ge lies on a 4-fold site of Al, with 4 N at 1.81 to 1.89 Å. Those two atoms are 3.18 Å apart.", "largest_force_eV_per_Å": 0.02, "nearest_and_most_shifted_atoms": {"columns": "atom, x, y and z (Å from the defect's middle), Bader charge (e), and initial-state shift (eV; Al 2p, Ca 2p, Ge 2p and N 1s) from its own site in the perfect crystal, or for one of the defect's own atoms from its reference", "rows": ["Ca1 -1.590 0.012 -0.022 +1.40 +0.57", "Ge2 1.590 -0.011 0.022 +2.03 -0.63", "N3 0.261 -1.033 -0.668 -2.05 +0.03", "N4 3.141 -0.876 -0.565 -2.15 +0.81", "N5 1.544 1.786 -0.565 -2.15 +1.03", "N6 1.551 0.009 1.916 -2.15 +0.99", "N7 -3.387 -1.043 -0.669 -2.32 -1.09", "N8 -1.563 2.109 -0.661 -2.32 -1.01", "N9 -1.560 0.013 2.219 -2.33 -0.72", "N10 -1.562 0.014 -2.988 -2.41 +0.27", "Al11 3.109 -0.881 -2.498 +2.41 +0.20", "Al12 -3.173 -0.918 -2.486 +2.41 -0.29", "Al13 3.124 -0.894 2.534 +2.41 +0.23", "Al14 -1.565 1.871 -2.481 +2.41 -0.23", "Al15 4.674 0.034 0.045 +2.41 -0.04", "Al16 3.109 -2.707 0.030 +2.41 +0.23", "Al17 -4.720 -0.011 0.018 +2.41 -0.32", "Al18 -3.169 -2.716 0.019 +2.41 -0.31"]}, "references": {"Ca_Al(-1)": "One Ca lies on a 4-fold site of Al, with 4 N at 2.19 to 2.25 Å.", "Ge_Al(+1)": "One Ge lies on a 4-fold site of Al, with 4 N at 1.87 to 1.88 Å."}, "primitive_cell_Å": ["3.1071 0.0000 0.0000", "-1.5536 2.6908 0.0000", "0.0000 0.0000 4.9789"], "supercell_matrix": [[-4, 0, 0], [1, -2, 2], [2, 5, 0]], "nearest_image_Å": 12.4}, "run_times": ["r²SCAN relaxation in VASP, with core levels and a triplet's single point, 3 runs (160 atoms): 341 to 751 s each on 16 vCPUs (AMD EPYC, Intel Xeon).", "r²SCAN relaxation of the perfect cell in VASP, with core levels (160 atoms): 212 s on 16 vCPUs (AMD EPYC).", "r²SCAN single point in VASP, and its Bader charges in critic2, 4 runs (160 atoms): 374 to 602 s each on 16 vCPUs (AMD EPYC, Intel Xeon).", "r²SCAN single points without a core hole and with each, in VASP, from a semilocal warm-up, 4 runs (160 atoms): 349 to 1,222 s each on 16 vCPUs (AMD EPYC, Intel Xeon).", "HSE06 single point without a core hole, in VASP, from a semilocal warm-up, 4 runs (160 atoms): 567 to 840 s each on 16 vCPUs (AMD EPYC, Intel Xeon).", "HSE06 single point with a core hole, in VASP, from a semilocal warm-up, 6 runs (160 atoms): 332 to 755 s each on 16 vCPUs (AMD EPYC, Intel Xeon).", "PBEsol single points without a core hole and with each, in VASP, from a semilocal warm-up, 4 runs (160 atoms): 110 to 385 s each on 16 vCPUs (AMD EPYC, Intel Xeon).", "PBEsol single point without a core hole, in VASP, from a semilocal warm-up (160 atoms): 184 s on 16 vCPUs (AMD EPYC)."]}